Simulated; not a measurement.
{"material": "amorphous Nb₆₉Ti₃₁ oxide", "family": "optical oxide films and glasses", "design": {"base": "Nb", "second": "Ti", "second_percent": 31, "third": null, "third_percent": 0, "fourth": null, "fourth_percent": 0}, "nominal_atomic_percent": {"Nb": 20.63, "O": 70.1, "Ti": 9.27}, "method": "One cell of this glass, which learned potentials quenched from the melt and DFT then relaxed. One cell's values scatter about the glass's. Springs kept the hot anions from pairing. So fast a quench leaves more disorder than a real glass has, and the composition may really crystallise or unmix. VASP then calculated the cells in r²SCAN+rVV10 at one k-point, without spin. A cell counts as relaxed if no force is over 0.15 eV/Å. A learned potential proposes how the ions follow a strain or a field, and directions in which it slides are pinned. That can leave one cell's modulus a fifth too high. The moduli are Voigt's averages, an upper bound. Neighbours are counted within 1.32 times the cation's usual distance to its three nearest anions, and their means are over the cations. The mean bond length averages each kind of bond's median. The formation energy is from the elements' crystals and molecules, whose runs had their own cutoff and k-meshes, with no correction. The electrons' responses are plain r²SCAN's. The spectrum is of independent electrons on a finer mesh, with the empty bands raised by HSE06's shift. Tauc's line is fitted where α is 30,000 to 200,000 per cm, and no gap is given where it ends well below the cells' lowest transitions. The index is at 633 nm, from ε∞ in a finite field, with that spectrum's dispersion.", "check_against_measurements": {"summary": "Against measurements on dense films and bulk glasses of oxides and oxynitrides, this method's mean error, and its root-mean-square error in a change, were: density 1% low and 5% (45 cases); Young's modulus 18% low and 21% (29 cases); index 1% high and 3% (34 cases); dielectric constant κ 3% low and 37% (76 cases); Tauc gap 13% low and 23% (31 cases, and 1 with no value). Over amorphous materials of all sorts, they were 1% high and 2% for 50 bond lengths, and 1% high and 13% for 53 coordination numbers. No formation energy or thermal conductivity was compared.", "properties": {"density": {"bar": "met", "least_change_taken_as_resolved": "12%"}, "Young's modulus": {"bar": "missed, with an error in a change of 21% (23% among films), against a bar of 11% and 64% for predicting no change", "least_change_taken_as_resolved": "26%"}, "refractive index": {"bar": "missed, with an error in a change of 4.1% among films, against a bar of 3.5% and 19% for predicting no change", "least_change_taken_as_resolved": "7%"}, "dielectric constant κ": {"bar": "missed, with an error in a change of 37% (45% among films), against a bar of 15% and 90% for predicting no change", "least_change_taken_as_resolved": "57%"}, "Tauc gap": {"bar": "missed, with an error in a change of 23%, against a bar of 9% and 39% for predicting no change", "least_change_taken_as_resolved": "26%"}, "mean bond length": {"bar": "missed, with an error in a change of 2.7% among films, against a bar of 2% and 22% for predicting no change", "least_change_taken_as_resolved": "4%"}, "mean coordination number": {"bar": "missed, with an error in a change of 13% (15% among films), against a bar of 10% and 69% for predicting no change", "least_change_taken_as_resolved": "17%"}}}, "atoms_in_the_cell": {"Nb": 20, "O": 68, "Ti": 9}, "density_g_per_cm3": 3.841, "youngs_modulus_gpa": 71.219, "mean_coordination": 5.379, "mean_bond_length_angstrom": 1.933, "formation_energy_ev_per_atom": -2.965, "static_dielectric_constant": 22.018, "refractive_index": 2.142, "tauc_gap_ev": 4.19, "bulk_modulus_gpa": 52.685, "shear_modulus_gpa": 27.935, "electronic_dielectric_constant": 4.343, "hse06_gap_between_levels_at_gamma_ev": 4.327, "failures": [], "structure_from_the_learned_potential": {"cubic_cell_side_angstrom": 11.286, "positions_angstrom": {"Nb": [[6.106, 5.093, 8.361], [9.868, 4.475, 1.298], [2.406, 8.396, 1.267], [2.744, 10.445, 7.428], [4.072, 7.257, 6.359], [8.017, 1.706, 1.689], [1.434, 3.558, 3.643], [6.796, 8.092, 1.61], [1.154, 8.804, 4.846], [0.551, 6.062, 6.35], [8.141, 2.437, 7.302], [0.473, 2.614, 6.97], [2.781, 0.664, 1.475], [4.628, 5.892, 3.115], [1.087, 0.753, 9.592], [10.15, 10.426, 6.361], [5.85, 11.067, 8.246], [10.261, 7.981, 0.753], [6.338, 4.919, 0.068], [4.274, 0.018, 4.625]], "O": [[1.377, 10.146, 9.123], [8.62, 10.577, 5.202], [9.415, 2.383, 0.58], [3.948, 10.661, 9.009], [3.199, 4.084, 3.166], [0.442, 2.574, 9.015], [8.275, 8.043, 5.451], [9.8, 9.286, 7.8], [0.128, 3.844, 2.374], [7.908, 2.63, 5.425], [6.009, 6.747, 0.475], [1.156, 4.384, 7.118], [6.994, 0.487, 0.661], [4.577, 6.156, 7.777], [6.112, 7.02, 3.111], [5.756, 4.27, 4.07], [4.047, 6.004, 4.896], [10.043, 5.809, 6.655], [10.229, 6.304, 1.655], [3.493, 6.985, 2.132], [7.817, 9.149, 3.027], [6.216, 9.826, 9.603], [10.51, 0.753, 7.031], [4.336, 2.058, 1.416], [3.703, 10.935, 2.886], [0.671, 7.164, 7.981], [0.991, 7.494, 0.712], [10.659, 4.284, 10.91], [8.384, 8.08, 0.555], [2.728, 10.261, 5.384], [4.332, 0.028, 0.164], [8.81, 2.845, 9.102], [8.317, 5.324, 4.35], [0.801, 9.667, 6.785], [1.881, 8.696, 3.2], [8.138, 5.026, 0.747], [10.685, 0.716, 10.271], [11.132, 7.509, 5.029], [7.096, 5.892, 6.878], [6.718, 2.939, 0.391], [2.155, 7.354, 5.803], [4.475, 0.062, 6.762], [7.26, 5.667, 9.628], [1.099, 2.405, 5.177], [5.207, 4.615, 1.7], [10.373, 9.294, 2.023], [1.016, 5.067, 4.655], [5.15, 4.379, 9.941], [10.973, 10.146, 4.532], [6.567, 3.386, 7.65], [10.659, 8.465, 10.253], [8.771, 3.379, 2.676], [1.811, 0.991, 7.669], [7.544, 0.753, 7.603], [5.351, 8.258, 5.525], [6.727, 9.774, 7.072], [4.239, 1.863, 4.401], [10.028, 3.137, 6.816], [6.615, 2.177, 2.968], [1.924, 10.268, 1.075], [5.973, 10.697, 4.479], [2.105, 1.346, 10.98], [5.635, 9.322, 1.046], [3.478, 8.447, 10.974], [5.755, 1.307, 9.443], [3.379, 8.69, 7.509], [9.031, 0.436, 2.634], [1.813, 1.731, 2.575]], "Ti": [[4.84, 2.953, 2.997], [5.638, 1.489, 11.235], [10.173, 2.627, 10.166], [6.963, 9.319, 5.404], [7.532, 3.705, 4.044], [8.467, 6.316, 5.824], [9.292, 10.126, 3.377], [0.101, 8.735, 8.601], [4.688, 9.757, 10.648]]}}, "structure_relaxed_by_dft": {"cubic_cell_side_angstrom": 11.344, "positions_angstrom": {"Nb": [[6.149, 5.141, 8.409], [9.918, 4.461, 1.323], [2.423, 8.447, 1.299], [2.747, 10.483, 7.455], [4.11, 7.3, 6.347], [8.034, 1.721, 1.715], [1.469, 3.594, 3.668], [6.802, 8.142, 1.63], [1.173, 8.863, 4.873], [0.582, 6.092, 6.369], [8.175, 2.455, 7.361], [0.475, 2.61, 7.009], [2.808, 0.672, 1.485], [4.661, 5.921, 3.088], [1.115, 0.757, 9.633], [10.215, 10.464, 6.378], [5.847, 11.129, 8.268], [10.297, 7.993, 0.774], [6.397, 4.929, 0.069], [4.304, 0.031, 4.653]], "O": [[1.365, 10.192, 9.154], [8.671, 10.609, 5.221], [9.444, 2.361, 0.596], [3.911, 10.769, 9.057], [3.243, 4.123, 3.168], [0.43, 2.566, 9.06], [8.304, 8.079, 5.505], [9.872, 9.341, 7.836], [0.109, 3.892, 2.45], [7.926, 2.72, 5.487], [6.055, 6.749, 0.526], [1.136, 4.396, 7.144], [7.002, 0.488, 0.695], [4.637, 6.198, 7.761], [6.132, 7.076, 3.143], [5.769, 4.298, 4.089], [4.09, 6.07, 4.881], [10.127, 5.789, 6.584], [10.257, 6.307, 1.654], [3.525, 7.031, 2.12], [7.826, 9.206, 3.062], [6.151, 9.826, 9.595], [10.603, 0.738, 7.03], [4.376, 2.064, 1.436], [3.755, 11.021, 2.905], [0.647, 7.212, 7.999], [0.984, 7.56, 0.781], [10.737, 4.253, 11.001], [8.411, 8.099, 0.61], [2.742, 10.345, 5.404], [4.347, 0.039, 0.171], [8.867, 2.816, 9.167], [8.326, 5.384, 4.322], [0.82, 9.715, 6.801], [1.942, 8.759, 3.237], [8.2, 5.013, 0.71], [10.772, 0.706, 10.332], [11.225, 7.552, 5.047], [7.2, 5.87, 6.919], [6.748, 2.942, 0.396], [2.186, 7.414, 5.851], [4.48, 0.081, 6.798], [7.301, 5.72, 9.682], [1.098, 2.467, 5.196], [5.269, 4.621, 1.714], [10.395, 9.304, 2.055], [1.12, 5.112, 4.695], [5.21, 4.403, 9.983], [11.017, 10.175, 4.548], [6.615, 3.411, 7.753], [10.708, 8.465, 10.319], [8.79, 3.396, 2.684], [1.812, 1.002, 7.705], [7.55, 0.772, 7.633], [5.369, 8.33, 5.517], [6.742, 9.862, 7.08], [4.264, 1.88, 4.443], [10.08, 3.123, 6.877], [6.642, 2.202, 3.004], [1.945, 10.332, 1.128], [6.014, 10.785, 4.521], [2.127, 1.336, 11.039], [5.628, 9.346, 1.018], [3.45, 8.51, 11.017], [5.796, 1.282, 9.503], [3.456, 8.766, 7.517], [9.048, 0.441, 2.664], [1.864, 1.777, 2.584]], "Ti": [[4.852, 2.96, 3.025], [5.666, 1.482, 11.298], [10.235, 2.611, 10.238], [6.994, 9.378, 5.416], [7.548, 3.753, 4.073], [8.524, 6.34, 5.822], [9.321, 10.171, 3.389], [0.086, 8.771, 8.669], [4.655, 9.818, 10.686]]}}, "run_times": ["melt and quench on the learned potential PET-MAD-S 1.6 (with VASP's single points, to correct its pressure), 6 runs (97 atoms): 8,108 to 8,432 s each on 4 vCPUs (AMD EPYC).", "r²SCAN+rVV10 relaxation in VASP, 6 runs (97 atoms): 582 to 1,464 s each on 16 vCPUs (AMD EPYC, Intel Xeon).", "r²SCAN response to a field in VASP, 4 runs (97 atoms): 2,098 to 3,795 s each on 16 vCPUs (AMD EPYC, Intel Xeon).", "r²SCAN response to a field in VASP (again, by damped steps, as the Born charges had missed their sum rule), 3 runs (97 atoms): 5,636 to 6,547 s each on 16 vCPUs (AMD EPYC).", "r²SCAN+rVV10 force constants in VASP, 4 runs (97 atoms): 635 to 1,231 s each on 16 vCPUs (AMD EPYC, Intel Xeon).", "r²SCAN+rVV10 elastic constants in VASP, 6 runs (97 atoms): 940 to 1,715 s each on 16 vCPUs (AMD EPYC, Intel Xeon).", "HSE06 levels in VASP, 4 runs (97 atoms): 239 to 361 s each on 16 vCPUs (AMD EPYC).", "r²SCAN optical spectrum in VASP, 4 runs (97 atoms): 762 to 1,286 s each on 16 vCPUs (AMD EPYC)."]}